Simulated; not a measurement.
{"formula": "BaPd2As2", "space_group": "I4/mmm", "property": "sound speeds, the Debye temperature, and rough estimates of the thermal conductivity", "method": {"name": "Christoffel's equation for sound, starting from the crystal as relaxed in r²SCAN+rVV10", "program": "dft", "run_in": "r²SCAN+rVV10", "by_quantity": ["Debye temperature, longitudinal speed of sound, transverse speed of sound: r²SCAN+rVV10, from the elastic constants"], "in_general": "The elastic constants, from strained cells in the ground state's own method, give the speeds and the Debye temperature. Cahill's model gives the conductivity of a glass, and Slack's formula a rough one for the crystal, with no scattering calculated and the anharmonicity guessed from Poisson's ratio. In our test on 51 measured crystals, with r²SCAN's elastic constants, Slack's was typically off by a factor of 2.6, either way. The ground state's own program gives the stresses. Our own scripts fit the elastic constants to them, and apply the published formulas."}, "caution": "Some of these results are doubtful; see the notes after them.", "values": {"longitudinal_sound_speed_of_a_polycrystal_in_km/s": 4.07, "shear_sound_speed_of_a_polycrystal_in_km/s": 2.19, "Debye_mean_of_the_sound_speeds_in_km/s": 2.43, "highest_sound_speed_in_any_direction_in_km/s": 4.36, "lowest_sound_speed_in_any_direction_in_km/s": 1.82, "acoustic_impedance_of_a_polycrystal_in_MRayl": 32.3, "Debye_temperature_from_the_elastic_constants_in_K": 262, "least_lattice_thermal_conductivity_at_300_K_by_Cahill's_model_in_W/(m_K)": 0.59, "lattice_thermal_conductivity_at_300_K_by_Slack's_formula_in_W/(m_K)": null}, "structure": {"cell": {"a": 4.486, "c": 10.396}, "sites": [["Ba", "2a", 0, 0, 0], ["Pd", "4d", 0, 0.5, 0.25], ["As", "4e", 0, 0, 0.3708]], "relaxed_in": "r²SCAN+rVV10", "starting_structure": "a calculated one from the Materials Project"}, "notes_on_the_results": {"notes": ["Sound, from the elastic constants by the DFT code's r²SCAN+rVV10: in a polycrystal 4.07 km/s lengthwise and 2.19 in shear, from a bulk modulus of 80.8 GPa, a shear modulus of 38.0 GPa and a density of 7.94 g/cm³. Its acoustic impedance is 32.3 MRayl.", "The three waves' speeds in km/s are 4.36, 2.37 and 1.95 along a; 3.53, 2.37 and 2.37 along c. Over all directions they range from 1.82 to 4.36.", "Debye temperature: 262 K, from a mean speed of 2.43 km/s, which is over the single crystal's directions and weights the slowest waves most.", "Cahill's model gives 0.59 W/(m K) at 300 K for the conductivity that its lattice would have as a glass, which is roughly the least that it could have.", "In r²SCAN+rVV10 it is a metal, whose electrons carry and scatter heat, so Slack's estimate is left out.", "A strain moves atoms by up to 0.14 Å, so a constant may depend on the strain's size."]}, "run_times": {"this_calculation": ["r²SCAN+rVV10 relaxation in a fixed cell for the elastic constants, 11 runs (5 atoms, 15×15×15 k-mesh): from 28 s (3 steps) to 5.0 min (10 steps) on 16 vCPUs, summing to 21 min.", "r²SCAN+rVV10 single point for the elastic constants (5 atoms, 15×15×15 k-mesh): 7 s on 16 vCPUs (AMD EPYC).", "Together these used 5.6 vCPU-hours."]}}